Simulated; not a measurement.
{"formula": "Cs2NaGa3F12", "space_group": "R-3m", "property": "relaxed structure and formation energy", "method": {"name": "r²SCAN", "program": "dft", "known_error": "On oxides and halides in our tests, it missed measured formation enthalpies by 0.07 eV per atom and volumes by 1% on average. Its competing phases and elements may have used any of our builds. Put on one zero, their energies agreed within 0.13 meV per atom in nine of ten, but about one magnetic run in fifty ended in another state."}, "notes": ["A learned potential took the relaxation's first steps, and DFT finished it. No distortion of lower symmetry was looked for, except any that an order of spins or orbitals brings, so the crystal may be unstable against one.", "The hull is built from a list of measured and predicted phases of these elements, in the same method. Most of those were relaxed by a learned potential and then loosely by DFT, which in a few left the potential's cell as it was.", "A label such as F1 counts that element's sites, in the structure's order.", "The formation energy is relative to bcc Cs, bcc Na, α-Ga and F₂ molecules.", "The gap of a halide in r²SCAN is typically 25 to 35% too narrow, by our tests."], "values": {"formation_energy_eV_per_atom": -3.033, "energy_above_hull_meV_per_atom": 0, "cohesive_energy_eV_per_atom": 4.23, "band_gap_eV": 6.6, "gap_is_direct": false, "least_direct_gap_eV": 6.67, "density_g_per_cm3": 4.27, "volume_Å3_per_atom": 15.68, "magnetic_order": "none", "dimensions_of_bonding": 3, "is_polar": false, "nearest_neighbours_Å": {"Ga–F": 1.83, "Na–F": 2.27, "Cs–F": 3.07}, "neighbours": {"Cs": "9 F (3 at 3.07, 3 at 3.32 and 3 at 3.54 Å) [6 more F at 3.69 Å]", "Na": "6 F at 2.27 Å [NaF₆ octahedron, angles 86 to 94°]", "Ga": "6 F (2 at 1.83 and 4 at 1.92 Å) [GaF₆ octahedron, angles 86 to 94°]", "F1": "2 Ga at 1.92 Å (144° apart) and 2 Cs at 3.32 and 3.54 Å", "F2": "1 Ga at 1.83 Å, 1 Na at 2.27 Å and 1 Cs at 3.07 Å"}, "shortest_distances_of_other_pairs_Å": {"Ga–Ga": 3.66, "Na–Ga": 3.7}, "lowest_mixture_of_other_formulas": [{"formula": "CsGaF4", "space_group": "Pmmn", "share_of_atoms": 0.667, "formation_energy_eV_per_atom": -3.028, "structure_is_by_analogy": true}, {"formula": "NaGaF4", "space_group": "Pbcn", "share_of_atoms": 0.333, "formation_energy_eV_per_atom": -2.979, "structure_is_by_analogy": true}], "energy_above_that_mixture_meV_per_atom": -21}, "structure": {"cell": {"a": 7.329, "c": 18.196}, "sites": [["Cs", "6c", 0, 0, 0.3777], ["Na", "3a", 0, 0, 0], ["Ga", "9d", 0.5, 0, 0.5], ["F", "18h", 0.1278, 0.8722, 0.1758], ["F", "18h", 0.1514, 0.8486, 0.9333]], "relaxed_in": "r²SCAN", "before_relaxation": {"source": "a calculated one from the Alexandria database", "space_group": "R-3m", "cell": {"a": 7.486, "c": 18.389}, "sites": [["Cs", "6c", 0, 0, 0.3771], ["Na", "3a", 0, 0, 0], ["Ga", "9d", 0.5, 0, 0.5], ["F", "18h", 0.128, 0.872, 0.1746], ["F", "18h", 0.1536, 0.8464, 0.9336]]}}, "notes_on_the_results": {"notes": ["Through its 6 F, Na shares corners with 6 Ga. Through its 6 F, Ga shares corners with 2 Na and 4 Ga (Ga–F–Ga 144°). That count leaves out Cs.", "Another structure of this formula, one built by analogy with a form of Cs₂NaCr₃F₁₂, in space group P2_1/m, lies 4 meV per atom below the crystal, which counts as a tie, and its volume is about 2% smaller.", "The relaxed crystal is itself among the listed phases, one from Alexandria.", "No moments survive from a start with parallel spins.", "The band gap is indirect, from the zone-boundary point k = (0, 0, 1.5) to Γ. The least direct gap lies at Γ. Here k is in the reciprocal axes of the conventional cell."]}, "run_times": {"relaxation_and_ground_state": ["The learned potential PET-MAD, first guess at the structure, which DFT may not use (18 atoms): 12 s on 4 vCPUs (Intel Xeon).", "r²SCAN single point, 2 runs (18 atoms): 15 s (5×5×5 k-mesh) and 16 s (50 k-points, spin-polarised) on 4 vCPUs (Intel Xeon).", "r²SCAN relaxation (18 atoms, 50 k-points, 5 steps): 20 s on 4 vCPUs (Intel Xeon).", "r²SCAN single point with band energies, 2 runs (18 atoms, 50 k-points): 16 s (bands at 7 k-points) and 25 s (bands at 33 k-points) on 4 vCPUs (Intel Xeon).", "Together these used 6.9 vCPU-minutes."]}}